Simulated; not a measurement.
{"formula": "MnB4", "space_group": "Pnnm", "property": "relaxed structure and ground state", "method": {"name": "r²SCAN+D4", "program": "dft", "in_general": "The crystal is relaxed with density functional theory in a plane-wave PAW code, using r²SCAN+D4, with spin. That is r²SCAN, a meta-GGA functional, with the D4 correction for dispersion forces. DFT starts from a learned potential's guess (PET-MAD or PET-OMat) where that lies near the starting structure, and from the starting structure too where the guess goes far. A few collinear magnetic orders are tried wherever a moment survives, and the relaxation keeps the starting symmetry unless such an order lowers it. All this is at 0 K, for perfectly ordered crystals, without zero-point energy, spin–orbit coupling or a Hubbard U. D4 adds an attraction between pairs of atoms, whose strength goes by their elements, their numbers of neighbours and their estimated charges, and a term for triples. For many elements the pairs' strength can change abruptly with the number of neighbours, which put steps of up to 40 meV per atom in the energies of their measured crystals as we scaled the cells. Such steps turned up with Be, Na, Mg, K, Ca, Cr, Mn, Fe, Co, Ni, Rb, Sr, Tc, Ru, Pd, In, Sn, Cs, Ba, Eu, Re, Os, Tl and Pb, though seldom with some of them. Smaller ones, of up to about 7 meV per atom, also turned up with some of the other elements, most often Mo and W.", "caveats": ["In our tests, without D4, r²SCAN made most magnetic metals' net moments too large, a few by over half. A weak moment can be several times too large, and even a large one may not be real."]}, "notes": ["In our tests, without D4, r²SCAN made most magnetic metals' net moments too large, a few by over half. A weak moment can be several times too large, and even a large one may not be real.", "The dispersion term of r²SCAN+D4 can change abruptly with an atom's number of neighbours. As we scaled measured crystals' cells, this put steps of up to 36 meV per atom in the energies of some with Mn. We didn't check this crystal or its elements' references for such a step. One could make its cell and energy wrong."], "structure": {"cell": {"a": 4.578, "b": 5.325, "c": 2.928}, "sites": [["Mn", "2a", 0, 0, 0], ["B", "4g", 0.166, 0.3696, 0], ["B", "4g", 0.2351, 0.6838, 0]], "relaxed_in": "r²SCAN+D4", "starting_structure": "a calculated one from the Materials Project", "before_relaxation": {"space_group": "P2_1/c", "cell": {"a": 5.422, "b": 5.327, "c": 5.455, "beta": 114.82}, "sites": [["Mn", "4e", 0.2287, 0.0006, 0.2223], ["B", "4e", 0.1352, 0.6871, 0.362], ["B", "4e", 0.1707, 0.1299, 0.8244], ["B", "4e", 0.3367, 0.6293, 0.1582], ["B", "4e", 0.3706, 0.1814, 0.6255]]}}, "values": {"volume_Å3_per_atom": 7.14, "density_g_per_cm3": 4.57, "formation_energy_eV_per_atom": -0.262, "band_gap_eV": 0.0, "magnetic_order": "antiferromagnetic", "net_spin_moment_μB_per_formula_unit": 0.0, "largest_atomic_spin_moment_μB": 0.72}, "notes_on_the_results": {"notes": ["Relaxed MnB₄: space group Pnnm, 10 atoms in the primitive cell, 7.14 Å³ per atom, 4.57 g/cm³", "The crystal began in space group P2_1/c with 20 atoms in the primitive cell, and ended within 0.03 Å of this higher symmetry.", "Neighbours: Mn has 12 B at 2.00 to 2.23 Å. B1 has 5 B at 1.70 to 2.06 Å and 3 Mn (1 at 2.11 and 2 at 2.23 Å). B2 has 4 B (1 at 1.70, 2 at 1.82 and 1 at 1.86 Å) and 3 Mn (1 at 2.00 and 2 at 2.14 Å). The shortest Mn–Mn distance is 2.93 Å.", "DFT ends in this structure both from the starting structure and from a learned potential's guess.", "Formation energy: −0.262 eV per atom, from antiferromagnetic δ-Mn (space group Im-3m, not its usual form) and α-rhombohedral B (space group R-3m).", "Magnetism: antiferromagnetic, with no net moment. Spins are parallel out to 2.93 Å, and opposed in all of the Mn–Mn pairs at 3.80 Å and in none at 4.58 Å. The spins form alternating (010) layers, 2.7 Å apart. The moments within atomic spheres, whose radii are about 0.4 of each atom's shortest bond and so grow with it, are Mn ±0.72 μB.", "This is the lowest state found from 27 collinear starts. On one structure close to the final one, rougher runs with fewer k-points give the states these energies in meV per Mn, by the share of Mn–Mn pairs that are opposed: this order (none at 2.93 Å, all at 3.80 Å and none at 4.58 Å), −15.5; none at 2.93 Å, half at 3.80 Å and all at 4.58 Å, −8.9; none at 2.93 Å, half at 3.80 Å and none at 4.58 Å, −5.3; parallel, 0; all at 2.93 Å, half at 3.80 Å and all at 4.58 Å (0.4 μB on Mn), +129. With each relaxed and with the full k-points, this state lies 14.1 meV per Mn below parallel spins. The list leaves out further states, from +47 up.", "Parallel spins gain 35 meV per Mn over the state without moments, to which they first led, when they are relaxed from the opposed order's symmetrised structure and larger moments. That shifts atoms by up to 0.14 Å, and the gain includes any tilts or other moves that come with it. The comparison of the orders is with that state.", "Band gap (r²SCAN+D4): none, so it is a metal. Its electrons could fill whole bands, but these overlap the next by at least 1.60 eV. The density of states at the Fermi level, averaged over about 0.1 eV, is 0.05 per eV per atom."]}, "run_times": {"this_calculation": ["r²SCAN+D4 single point, 3 runs (20 atoms, 72 k-points, spin-polarised): 8 to 21 s each on 4 vCPUs (AMD EPYC), summing to 46 s.", "r²SCAN+D4 single point, 36 runs: from 5 s (20 atoms, 240 k-points, light settings) to 56 s (40 atoms, 132 k-points, spin-polarised, light settings) on 16 vCPUs, summing to 10 min.", "r²SCAN+D4 relaxation, 6 runs (20 atoms): from 7 s (5×5×5 k-mesh, 6 steps) to 42 s (120 k-points, spin-polarised, 10 steps) on 16 vCPUs, summing to 2.2 min.", "r²SCAN+D4 single point with band energies (10 atoms, 1,232 k-points, bands at 798 k-points, spin-polarised): 39 s on 16 vCPUs (AMD EPYC).", "Together these used 3.5 vCPU-hours."]}}